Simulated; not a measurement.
{"formula": "K3CdPu2O9", "space_group": "Cm", "property": "electric field gradients and quadrupole couplings", "method": {"name": "r²SCAN+U (U = 1 eV on Pu)", "program": "dft", "known_error": "In our tests on 74 crystals, none a known magnet or with a U, 83 quadrupole couplings lay typically 10% from the measured ones, but small ones can be far off, and in four salts with nearly degenerate d orbitals Fe's Mössbauer splittings were mostly 1.6 to 3 times too large."}, "notes": ["The gradients are for atoms at rest. Vzz is the tensor's principal value of largest size. A coupling is the size of eQVzz/h, for the isotope's tabulated quadrupole moment Q (Stone, IAEA, INDC(NDS)-0833, 2021). A site's number counts its element's sites in the structure's order.", "Spin–orbit coupling is left out, which can move the gradients at and beside Pu. In our tests it moved some heavy elements' by next to nothing, and Bi's in Bi₂Se₃ by over half.", "The gradients are those of the magnetic state, whose order, uneven filling of the orbitals or slight distortion can give a site a gradient or an asymmetry that the structure's symmetry forbids. Where it makes a site's atoms differ, the largest is given. An NQR line leaves out the hyperfine field of that order, which would split it.", "The remaining notes are on the crystal's structure and ground state.", "With spin–orbit coupling a gap in r²SCAN+U is usually too narrow, so it needn't be nearer the real one than the gap without.", "r²SCAN+U can choose the wrong magnetic order, or give one to a crystal that really has none.", "With a U, an order of the f orbitals can distort a crystal far more than it really does."], "caution": "Some of these results are doubtful; see the notes after them.", "structure": {"cell": {"a": 10.375, "b": 5.955, "c": 7.349, "beta": 90.14}, "sites": [["K", "2a", 0, 0, 0], ["K", "2a", 0.3318, 0, 0.3106], ["K", "2a", 0.6661, 0, 0.652], ["Cd", "2a", 0.666, 0, 0.1558], ["Pu", "2a", 0.3327, 0, 0.8209], ["Pu", "2a", 0.9989, 0, 0.4861], ["O", "2a", 0.1737, 0, 0.6589], ["O", "2a", 0.4859, 0, 0.9735], ["O", "2a", 0.8417, 0, 0.3366], ["O", "4b", 0.0793, 0.2349, 0.3352], ["O", "4b", 0.2548, 0.2333, 0.972], ["O", "4b", 0.4154, 0.2463, 0.6597]], "relaxed_in": "r²SCAN+U (U = 1 eV on Pu)", "starting_structure": "a calculated one from the Alexandria database"}, "values": {"sites": {"K1": {"Vzz_1e21_V_per_m2": 0.185, "asymmetry": 0.11, "Vzz_axis": "towards a neighbouring O", "isotope": "39K", "quadrupole_coupling_size_MHz": 0.27, "highest_NQR_line_MHz": 0.135}, "K2": {"Vzz_1e21_V_per_m2": 0.194, "asymmetry": 0.23, "Vzz_axis": "at 44° to its shortest bond (to O)", "isotope": "39K", "quadrupole_coupling_size_MHz": 0.283, "highest_NQR_line_MHz": 0.143}, "K3": {"Vzz_1e21_V_per_m2": -0.39, "asymmetry": 0.36, "Vzz_axis": "at 34° to its shortest bond (to O)", "isotope": "39K", "quadrupole_coupling_size_MHz": 0.562, "highest_NQR_line_MHz": 0.287}, "Cd": {"Vzz_1e21_V_per_m2": 0.86, "asymmetry": 0.13}, "Pu1": {"Vzz_1e21_V_per_m2": null}, "Pu2": {"Vzz_1e21_V_per_m2": null}, "O1": {"Vzz_1e21_V_per_m2": 7.36, "asymmetry": 0.12, "isotope": "17O", "quadrupole_coupling_size_MHz": 4.56, "highest_NQR_line_MHz": 1.36}, "O2": {"Vzz_1e21_V_per_m2": 6.98, "asymmetry": 0.02, "isotope": "17O", "quadrupole_coupling_size_MHz": 4.32, "highest_NQR_line_MHz": 1.3}, "O3": {"Vzz_1e21_V_per_m2": 5.25, "asymmetry": 0.27, "isotope": "17O", "quadrupole_coupling_size_MHz": 3.25, "highest_NQR_line_MHz": 0.961}, "O4": {"Vzz_1e21_V_per_m2": 5.9, "asymmetry": 0.52, "isotope": "17O", "quadrupole_coupling_size_MHz": 3.65, "highest_NQR_line_MHz": 1.05}, "O5": {"Vzz_1e21_V_per_m2": 6.78, "asymmetry": 0.05, "isotope": "17O", "quadrupole_coupling_size_MHz": 4.19, "highest_NQR_line_MHz": 1.26}, "O6": {"Vzz_1e21_V_per_m2": 7.22, "asymmetry": 0.16, "isotope": "17O", "quadrupole_coupling_size_MHz": 4.47, "highest_NQR_line_MHz": 1.33}}}, "ground_state": {"method": "r²SCAN+U", "program": "dft", "energy_above_hull_meV_per_atom": 59, "magnetic_order": "ferrimagnetic"}, "notes_on_the_results": {"notes": ["In 10²¹ V/m², Vzz comes out as −7.08 (asymmetry 0.68) at Pu1 and −9.84 (asymmetry 0.88) at Pu2. That isn't given as a value, since the f shell may be partly filled, and this calculation can't be relied on for which of its orbitals are filled.", "Where the asymmetry is near 1, Vzz's sign and axis say little.", "The remaining notes are on the crystal's structure and ground state.", "The crystal's structure is within 0.1 Å of space group P-3m1.", "The crystal's relaxation began in space group P-3m1 with 15 atoms in the primitive cell, and didn't keep that symmetry.", "The ground state's moments on plutonium are the spins alone, without the orbital moments that spin–orbit coupling brings. The real moments on plutonium, and their order, may be quite different, or they may vanish.", "The electrons with a U may settle in several states, and this is the lowest that a search found in this cell."]}, "run_times": {"this_property": ["r²SCAN+U single point with electric field gradients (15 atoms, 180 k-points, spin-polarised): 34 s on 16 vCPUs (AMD EPYC)."]}}